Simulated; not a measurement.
{"formula": "KAuI2Br2", "space_group": "P2_1/c", "property": "electric field gradients and quadrupole couplings", "method": {"name": "r²SCAN+rVV10", "program": "dft", "known_error": "These runs use's own PAW data, which differ from the ground state's."}, "notes": ["The gradients are for atoms at rest. Vzz is the tensor's principal value of largest size. A coupling is the size of eQVzz/h, for the isotope's tabulated quadrupole moment Q (Stone, IAEA, INDC(NDS)-0833, 2021).", "Spin–orbit coupling is left out, which can move the gradients at and beside Au and I. In our tests it moved some heavy elements' by next to nothing, and Bi's in Bi₂Se₃ by over half.", "The remaining notes are on the crystal's structure and ground state.", "In our tests on compounds of Rh, Ir, Pd, Pt or Au with oxygen or a halogen, the gap in r²SCAN+rVV10 was typically 30 to 50% narrower than HSE06's, which may itself be too wide.", "With spin–orbit coupling a gap in r²SCAN+rVV10 is usually too narrow, so it needn't be nearer the real one than the gap without."], "values": {"sites": {"K": {"Vzz_1e21_V_per_m2": 1.25, "asymmetry": 0.37, "isotope": "39K", "quadrupole_coupling_size_MHz": 1.82, "highest_NQR_line_MHz": 0.929}, "Au": {"Vzz_1e21_V_per_m2": 8.13, "asymmetry": 0.39, "Vzz_axis": "at 90° to its shortest bond (to Br)", "isotope": "197Au", "quadrupole_coupling_size_MHz": 108, "highest_NQR_line_MHz": 55.2}, "I": {"Vzz_1e21_V_per_m2": 81.0, "asymmetry": 0.09, "isotope": "127I", "quadrupole_coupling_size_MHz": 1347, "highest_NQR_line_MHz": 404}, "Br": {"Vzz_1e21_V_per_m2": 56.4, "asymmetry": 0.08, "isotope": "79Br", "quadrupole_coupling_size_MHz": 421, "highest_NQR_line_MHz": 211}}}, "structure": {"cell": {"a": 7.205, "b": 6.463, "c": 10.137, "beta": 118.6}, "sites": [["K", "2a", 0, 0, 0], ["Au", "2d", 0.5, 0, 0.5], ["I", "4e", 0.4539, 0.1791, 0.8225], ["Br", "4e", 0.1146, 0.553, 0.8674]], "relaxed_in": "r²SCAN+rVV10", "starting_structure": "a calculated one, made by putting other elements into a structure from the Materials Project or the Crystallography Open Database and relaxing it with the learned potential PET-OMat"}, "ground_state": {"method": "r²SCAN+rVV10", "program": "dft", "energy_above_hull_meV_per_atom": 9, "magnetic_order": "none"}, "notes_on_the_results": {"notes": ["By Löwdin's projections in the DFT code, Au's d orbitals hold 9.46 electrons, and dxy + dx²−y² − (dxz + dyz)/2 − dz² is −0.42, with z along the axis of Vzz. These counts move charge from anions to cations, so they compare only between sites with like neighbours, and to about 0.03 electron. A positive imbalance makes Vzz more positive, but uneven p orbitals, which aren't counted, often outweigh it.", "The gradient at Au is less sure than the known error says. Those of linear gold(I) were 11 to 38% too small, and those of square-planar gold(III) up to 1.9 mm/s off, most of all where the measured one is near zero."]}, "run_times": {"this_property": ["r²SCAN+rVV10 single point with electric field gradients (12 atoms, 90 k-points): 20 s on 4 vCPUs (Intel Xeon).", "r²SCAN+rVV10 single point (12 atoms, 90 k-points): 19 s on 16 vCPUs (Intel Xeon).", "Together these used 6.4 vCPU-minutes."]}}